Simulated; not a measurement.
{"material": "amorphous SiO₂/largely crystalline HfO₂ with an oxide layer of 75% Tc and 25% Ge", "family": "dipole layers between amorphous silica and largely crystalline hafnia", "design": {"dopant": "Ge", "codopant": "Tc", "share": 75}, "added_cations_1e14_per_cm2": {"Ge": 1.81, "Tc": 5.44}, "method": "Learned potentials made this structure. NEP89 quenched the two films, and PET-MAD relaxed them, and then, with every mass set to 25 u, melted the middle of the stack at 5000 K, held it at 3200 K for 4.5 ps, cooled it to 1400 K in 9 ps and then to 100 K, and relaxed it. r²SCAN at 500 eV (PAW, Γ point, dipole correction) then relaxed it for up to 12 steps, towards 0.12 eV/Å. Atoms tagged 0 stayed where the potentials put them, and those tagged 2 moved as one body. The undoped stacks' and crystalline oxides' values were calculated beforehand in the DFT code, with the same PAW files. A threshold shift is the vacuum step of a blank, which is the same stack with a layer of HfO₂, less this stack's. In trials with Tc alone, no chain of bonds joined the silica to the hafnia in 8 of 11 cells. The shift of such a cell is that of two separate faces with the oxide between them, and not of a bonded gate stack.", "check_against_measurements": "This method missed its check: for six elements, differences between mean shifts were 0.32 V off, where 0.25 was allowed and predicting no change gives 0.44. That supports a large change's direction, and not its size. The other quantities are unchecked. No measured shift was compared for Ge. No measured shift was compared for Tc.", "limits": "There is no silicon channel, gate metal or fixed charge, and the layer was put at the interface by hand. The potentials have no explicit long-range electrostatics. PET-MAD's energies favour large dipoles more than r²SCAN's do, so it probably exaggerates differences between layers. The slab's free faces can set its gap. The melt's height is fixed by an assumed volume for each oxide, which the added thickness mostly repeats.", "note": "This is one small glass. Its step scatters from glass to glass by 0.6 to 1.2 V, depending on the layer, so only the mean of many is a prediction. A state's shares are as the DFT code divides it among the atoms, and another division would give other shares.", "zero_of_the_shifts": "The blank only adds HfO₂ to HfO₂, which should shift nothing, yet its vacuum step lies 0.26 ± 0.05 V from that of the stack with no layer, for an unknown cause. So the zero of these shifts is unsure by about that much, and those from the blank were mostly more negative than the measured ones.", "r2SCAN": {"vacuum_step_hafnia_less_silica_eV": -1.252, "slab_gap_eV": 0.977, "highest_filled_state_shares": {"O": 0.95, "Si": 0.0, "Hf": 0.04, "Tc": 0.0, "Ge": 0.0}, "lowest_empty_state_shares": {"O": 0.46, "Si": 0.0, "Hf": 0.04, "Tc": 0.5, "Ge": 0.0}, "threshold_shift_V": -0.163, "largest_force_left_eV_per_angstrom": 0.828, "dopants": {"Ge": {"effective_coordination_number": 3.94, "oxygen_bond_angstrom": 1.744, "share_of_its_oxygens_on_Si": 0.29, "share_of_its_oxygens_on_Hf": 0.14}, "Tc": {"effective_coordination_number": 4.15, "oxygen_bond_angstrom": 1.738, "share_of_its_oxygens_on_Si": 0.0, "share_of_its_oxygens_on_Hf": 0.38}}, "Si_O_Si_bridges": 47, "oxygens_on_one_Si": 2, "O_O_bonds": 0}, "structure_from_the_learned_potentials": {"cell_angstrom": [10.5, 10.5, 32.0], "elements": "O O O O O Si Si O Si Si Si O Si Si O O O Si O Si Si O O Si Si Si O O O O O Si O O O O O O O O Si O O O Si O O O O O O O O Si O O O Si Si O Si Si Si O Si O Si O O O O O Hf O O O Hf O Hf O O O O O O O Hf O O O Hf Hf O O O O Hf O O O O O O Hf Hf O Hf O Hf O O Hf O O Hf Hf O O Hf O Hf O Hf O Hf O Hf O O Hf O Hf O O Hf O O O O O O O Hf Hf Tc Ge Tc Tc O O O O O O O Tc O Tc O Ge O Tc O O O O O O O O O O O O O O O", "tags": "101011000000111100101101001100010011001110100001010111001011010010110110211222221212112212212221212111111112222111222112211211122212121221211211111111111111111111111111111111111", "positions_angstrom": [[9.685, 7.395, 10.867], [6.463, 9.793, 5.46], [8.095, 5.845, 12.44], [7.145, 3.904, 5.841], [5.207, 5.484, 12.215], [9.352, 0.767, 9.236], [5.062, 9.721, 6.298], [4.737, 3.018, 6.384], [2.286, 0.317, 6.378], [1.471, 7.931, 7.647], [6.609, 5.971, 8.733], [3.157, 4.156, 8.114], [1.678, 5.69, 13.267], [9.475, 5.911, 11.536], [1.19, 8.042, 9.224], [2.821, 4.584, 12.907], [5.326, 6.929, 8.359], [5.747, 4.28, 6.576], [0.336, 3.753, 16.993], [3.699, 2.698, 7.574], [0.22, 8.576, 10.398], [4.535, 3.237, 11.219], [3.79, 0.089, 5.742], [3.899, 4.66, 11.696], [8.681, 3.822, 6.409], [6.807, 9.943, 8.727], [9.936, 9.941, 9.988], [4.012, 8.351, 11.245], [4.597, 8.189, 6.188], [6.177, 4.528, 8.126], [0.676, 4.201, 8.753], [3.804, 2.124, 10.277], [8.748, 3.639, 8.029], [8.982, 10.395, 5.521], [0.321, 5.567, 12.374], [6.803, 5.992, 10.289], [1.889, 9.407, 7.089], [8.011, 6.479, 8.012], [9.762, 2.176, 9.943], [7.715, 0.705, 9.217], [2.173, 4.166, 9.389], [4.516, 2.015, 8.793], [8.812, 0.439, 12.957], [9.978, 0.842, 7.737], [9.97, 1.032, 6.121], [5.452, 10.163, 7.837], [8.366, 7.775, 5.698], [2.286, 2.685, 10.071], [2.732, 6.909, 7.394], [2.741, 8.691, 16.393], [0.962, 0.732, 5.514], [1.283, 8.898, 11.571], [3.663, 0.765, 11.119], [2.689, 8.447, 12.223], [9.45, 2.54, 5.762], [2.49, 1.681, 7.251], [6.404, 7.787, 12.243], [7.912, 9.303, 6.039], [5.556, 8.917, 11.473], [6.308, 9.192, 10.067], [9.066, 6.73, 6.753], [6.611, 6.238, 11.863], [4.341, 6.862, 7.049], [4.889, 5.607, 6.144], [4.022, 0.357, 12.663], [9.337, 5.275, 6.071], [9.73, 3.676, 9.311], [5.513, 10.237, 12.456], [0.046, 7.358, 7.083], [2.91, 5.199, 10.449], [9.29, 4.746, 10.426], [7.828, 9.237, 7.673], [9.623, 9.396, 25.0], [1.579, 5.927, 22.509], [0.906, 0.142, 14.194], [0.236, 0.646, 24.721], [6.955, 7.646, 26.091], [5.803, 2.396, 26.53], [4.364, 2.394, 25.011], [2.995, 9.388, 26.473], [9.33, 9.389, 22.916], [0.551, 5.897, 26.536], [4.032, 7.677, 20.913], [5.804, 5.9, 26.53], [8.979, 4.644, 20.558], [2.493, 1.084, 16.287], [6.956, 4.147, 26.096], [2.994, 5.891, 26.484], [6.54, 0.696, 20.833], [0.237, 4.144, 24.724], [9.62, 2.396, 25.003], [2.707, 7.668, 22.38], [2.958, 0.645, 24.525], [5.484, 4.144, 24.714], [2.995, 2.387, 26.489], [0.455, 9.819, 17.398], [9.622, 5.896, 24.999], [4.115, 2.346, 22.882], [0.552, 2.394, 26.54], [4.074, 0.606, 20.916], [6.913, 2.436, 22.62], [6.744, 2.86, 15.721], [9.396, 0.625, 21.04], [5.338, 2.37, 21.177], [0.083, 9.369, 21.34], [0.34, 5.846, 19.123], [9.97, 4.22, 18.756], [5.485, 7.642, 24.705], [4.366, 5.892, 25.01], [2.961, 7.632, 24.525], [8.242, 2.4, 26.468], [7.878, 7.622, 22.384], [9.476, 2.486, 22.673], [4.073, 5.891, 22.855], [1.704, 7.642, 26.11], [1.702, 4.141, 26.116], [8.211, 4.146, 24.511], [1.558, 9.427, 22.739], [5.269, 5.929, 21.15], [8.211, 0.65, 24.511], [6.952, 0.647, 26.094], [9.323, 5.899, 22.84], [2.826, 0.565, 22.432], [8.242, 9.397, 26.461], [2.584, 4.146, 22.444], [9.09, 1.154, 15.6], [7.862, 0.638, 22.371], [2.959, 4.134, 24.532], [0.552, 9.394, 26.537], [4.368, 9.393, 25.002], [9.153, 4.173, 14.864], [1.704, 0.642, 26.112], [9.153, 8.989, 14.845], [0.239, 7.647, 24.716], [7.901, 4.264, 22.261], [5.804, 9.396, 26.524], [8.243, 5.9, 26.463], [1.291, 0.634, 20.909], [8.213, 7.644, 24.508], [6.804, 9.392, 22.563], [6.767, 5.889, 22.666], [5.482, 0.646, 24.709], [0.056, 6.1, 21.098], [5.361, 9.374, 21.032], [2.119, 10.009, 17.223], [2.087, 1.395, 14.61], [9.565, 0.056, 14.412], [4.005, 4.05, 18.508], [4.155, 4.064, 16.829], [6.76, 5.54, 15.489], [4.926, 2.646, 19.037], [4.725, 5.565, 19.034], [8.207, 4.362, 17.588], [8.235, 9.738, 18.278], [1.133, 2.814, 14.351], [0.211, 2.122, 21.285], [3.108, 9.643, 13.225], [6.817, 8.949, 17.79], [10.43, 2.398, 19.539], [0.414, 4.051, 15.343], [2.801, 10.077, 18.75], [7.679, 4.224, 15.922], [1.201, 5.507, 14.81], [7.104, 7.279, 17.74], [1.588, 2.264, 22.644], [2.344, 3.886, 18.788], [3.586, 1.542, 13.698], [4.115, 9.384, 22.86], [6.348, 9.495, 16.255], [1.283, 7.802, 20.867], [0.856, 3.943, 21.198], [3.853, 4.086, 20.964], [9.286, 7.768, 20.94], [2.414, 7.107, 13.06], [5.526, 9.326, 18.963], [6.507, 7.566, 20.85], [6.375, 4.158, 20.879]]}, "structure_after_r2SCAN": {"cell_angstrom": [10.5, 10.5, 32.0], "elements": "O O O O O Si Si O Si Si Si O Si Si O O O Si O Si Si O O Si Si Si O O O O O Si O O O O O O O O Si O O O Si O O O O O O O O Si O O O Si Si O Si Si Si O Si O Si O O O O O Hf O O O Hf O Hf O O O O O O O Hf O O O Hf Hf O O O O Hf O O O O O O Hf Hf O Hf O Hf O O Hf O O Hf Hf O O Hf O Hf O Hf O Hf O Hf O O Hf O Hf O O Hf O O O O O O O Hf Hf Tc Ge Tc Tc O O O O O O O Tc O Tc O Ge O Tc O O O O O O O O O O O O O O O", "tags": "101011000000111100101101001100010011001110100001010111001011010010110110211222221212112212212221212111111112222111222112211211122212121221211211111111111111111111111111111111111", "positions_angstrom": [[9.736, 7.396, 10.91], [6.463, 9.793, 5.46], [8.107, 5.833, 12.433], [7.145, 3.904, 5.841], [5.198, 5.509, 12.213], [9.348, 0.768, 9.234], [5.062, 9.721, 6.298], [4.737, 3.018, 6.384], [2.286, 0.317, 6.378], [1.471, 7.931, 7.647], [6.609, 5.971, 8.733], [3.157, 4.156, 8.114], [1.711, 5.722, 13.294], [9.506, 5.91, 11.569], [1.189, 8.049, 9.224], [2.813, 4.585, 12.897], [5.326, 6.929, 8.359], [5.747, 4.28, 6.576], [0.618, 4.246, 17.388], [3.699, 2.698, 7.574], [0.235, 8.593, 10.407], [4.549, 3.278, 11.195], [3.79, 0.089, 5.742], [3.894, 4.683, 11.688], [8.681, 3.822, 6.409], [6.807, 9.943, 8.727], [9.919, 9.938, 9.988], [4.034, 8.383, 11.221], [4.597, 8.189, 6.188], [6.177, 4.528, 8.126], [0.676, 4.201, 8.753], [3.819, 2.144, 10.284], [8.748, 3.639, 8.029], [8.982, 10.395, 5.521], [0.31, 5.573, 12.477], [6.809, 5.975, 10.287], [1.889, 9.407, 7.089], [8.011, 6.479, 8.012], [9.758, 2.177, 9.942], [7.711, 0.713, 9.207], [2.171, 4.168, 9.386], [4.516, 2.015, 8.793], [9.037, 0.703, 13.466], [9.978, 0.842, 7.737], [9.97, 1.032, 6.121], [5.452, 10.163, 7.837], [8.366, 7.775, 5.698], [2.296, 2.692, 10.074], [2.732, 6.909, 7.394], [3.644, 8.66, 16.896], [0.962, 0.732, 5.514], [1.312, 8.964, 11.553], [3.692, 0.816, 11.174], [2.712, 8.488, 12.197], [9.45, 2.54, 5.762], [2.49, 1.681, 7.251], [6.423, 7.778, 12.23], [7.912, 9.303, 6.039], [5.582, 8.913, 11.465], [6.337, 9.176, 10.061], [9.066, 6.73, 6.753], [6.622, 6.226, 11.862], [4.341, 6.862, 7.049], [4.889, 5.607, 6.144], [4.088, 0.368, 12.693], [9.337, 5.275, 6.071], [9.732, 3.678, 9.314], [5.562, 10.228, 12.448], [0.046, 7.358, 7.083], [2.894, 5.212, 10.444], [9.342, 4.751, 10.448], [7.828, 9.237, 7.673], [10.098, 10.009, 25.263], [2.042, 6.511, 22.721], [1.203, 0.29, 14.492], [0.711, 1.259, 24.984], [7.43, 8.258, 26.354], [6.279, 3.009, 26.794], [4.839, 3.007, 25.274], [3.47, 10.0, 26.736], [9.801, 9.97, 23.146], [1.026, 6.509, 26.799], [4.505, 8.276, 21.196], [6.279, 6.512, 26.794], [9.364, 5.296, 20.861], [3.084, 0.992, 16.494], [7.431, 4.76, 26.359], [3.469, 6.504, 26.747], [7.022, 1.299, 21.122], [0.712, 4.757, 24.987], [10.096, 3.009, 25.266], [3.146, 8.274, 22.622], [3.433, 1.257, 24.788], [5.959, 4.757, 24.978], [3.47, 2.999, 26.752], [1.108, 9.599, 17.397], [10.097, 6.509, 25.262], [4.579, 2.974, 23.13], [1.027, 3.006, 26.803], [4.533, 1.232, 21.156], [7.393, 3.025, 22.918], [7.05, 3.056, 15.614], [9.916, 1.25, 21.368], [5.828, 2.984, 21.455], [0.507, 9.937, 21.511], [0.621, 6.397, 19.305], [10.003, 4.938, 18.934], [5.96, 8.255, 24.968], [4.842, 6.505, 25.273], [3.436, 8.245, 24.788], [8.718, 3.013, 26.731], [8.363, 8.232, 22.673], [9.975, 3.169, 22.866], [4.521, 6.478, 23.12], [2.179, 8.254, 26.373], [2.177, 4.754, 26.379], [8.687, 4.759, 24.774], [2.004, 10.082, 22.866], [5.761, 6.548, 21.46], [8.686, 1.263, 24.774], [7.427, 1.26, 26.357], [9.805, 6.501, 23.1], [3.299, 1.191, 22.684], [8.718, 10.01, 26.724], [3.111, 4.761, 22.691], [9.568, 1.302, 16.114], [8.325, 1.222, 22.654], [3.434, 4.747, 24.795], [1.028, 10.007, 26.801], [4.844, 10.005, 25.265], [9.502, 4.21, 15.143], [2.179, 1.255, 26.375], [9.498, 9.147, 15.232], [0.715, 8.26, 24.979], [8.354, 4.888, 22.601], [6.279, 10.009, 26.787], [8.719, 6.513, 26.726], [1.779, 1.403, 21.015], [8.689, 8.257, 24.772], [7.259, 10.002, 22.863], [7.223, 6.52, 22.989], [5.957, 1.259, 24.972], [0.513, 6.673, 21.307], [5.838, 9.977, 21.318], [2.753, 9.952, 17.499], [2.452, 1.463, 14.913], [9.886, 0.232, 14.843], [5.008, 4.746, 18.556], [5.635, 4.789, 16.977], [7.228, 5.763, 15.086], [5.662, 3.296, 19.298], [5.516, 6.232, 19.315], [8.363, 4.793, 17.606], [8.986, 10.134, 19.084], [1.59, 2.952, 14.935], [0.699, 2.77, 21.507], [3.148, 9.661, 13.221], [7.61, 9.462, 18.332], [10.578, 3.184, 19.904], [0.739, 4.251, 15.706], [3.153, 10.234, 19.115], [7.891, 4.46, 15.918], [1.382, 5.641, 14.882], [7.83, 7.787, 18.184], [2.019, 2.875, 22.93], [3.342, 4.653, 18.41], [3.8, 1.536, 13.792], [4.559, 10.018, 23.112], [7.401, 10.133, 16.796], [1.74, 8.37, 21.08], [1.41, 4.516, 21.384], [4.32, 4.704, 21.166], [9.756, 8.337, 21.203], [2.437, 7.126, 12.993], [6.129, 9.881, 19.255], [6.996, 8.183, 21.153], [6.843, 4.771, 21.232]]}, "run_times": ["melt and quench of 2 cells with the learned potential PET-MAD, 64 runs (177 atoms): 2,318 to 9,558 s each on 4 vCPUs (AMD EPYC, Intel Xeon).", "r²SCAN relaxation, 124 runs (177 atoms): 171 to 2,116 s each on 16 vCPUs (AMD EPYC, Intel Xeon).", "HSE06 single point, 3 runs (177 atoms): 938 to 993 s each on 16 vCPUs (AMD EPYC)."]}